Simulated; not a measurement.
{"formula": "KNa2PbF8", "space_group": "P2/m", "property": "refractive index and optical absorption", "method": {"name": "r²SCAN by independent particles, moved to HSE06's gap, without excitons, local fields, phonons or spin–orbit coupling", "program": "dft", "known_error": "We have no test on magnets, and in our tests on 54 other crystals with direct gaps over 1.2 eV, it missed the refractive index measured below the gap by 3% on average."}, "notes": ["In a magnet one shift for all transitions is crude, and those within an ion's own shell, which colour many such crystals, are missing. If p, d or f levels of Pb form a band edge, spin–orbit coupling mixes them, which can brighten a weak or forbidden transition, though not one that parity forbids, and can shrink the spread between polarisations.", "The onsets share the error of HSE06's gap. We have no test on such magnets, and in our tests on 44 magnetic insulators of 3d metals HSE06 missed the measured gap by 0.7 eV on average.", "The remaining notes are on the crystal's structure and ground state.", "Where the moments lie on non-metals, the gap in r²SCAN can be far narrower than a hybrid functional's.", "r²SCAN can choose the wrong magnetic order, or give one to a crystal that really has none."], "caution": "Some of these results are doubtful; see the notes after them.", "structure": {"cell": {"a": 5.077, "b": 7.682, "c": 4.971, "beta": 90.89}, "sites": [["K", "1a", 0, 0, 0], ["Na", "2l", 0.5, 0.2737, 0.5], ["Pb", "1b", 0, 0.5, 0], ["F", "2m", 0.3126, 0, 0.4472], ["F", "2n", 0.2521, 0.5, 0.3335], ["F", "4o", 0.2236, 0.2981, 0.8458]], "relaxed_in": "r²SCAN", "starting_structure": "a calculated one from the Alexandria database"}, "values": {"refractive_index_at_long_wavelengths": 1.43, "electronic_permittivity": 2.06, "refractive_index_at_589_nm": 1.45, "refractive_index_at_589_nm_by_polarisation": {"at 17° from c": 1.39, "along b": 1.42, "at 17° from a": 1.54}, "birefringence_at_long_wavelengths": 0.123, "birefringence_at_589_nm": 0.143, "abbe_number": 37, "onset_of_direct_absorption_at_1_per_μm_eV": 4.45, "onset_above_band_gap_eV": 0.02, "onset_of_direct_absorption_at_10_per_μm_eV": 4.87, "direct_absorption_at_589_nm_per_μm": 0, "efficiency_of_an_ideal_solar_cell_0.5_μm_thick_by_direct_absorption_percent": 0.0}, "ground_state": {"method": "r²SCAN", "program": "dft", "energy_above_hull_meV_per_atom": 22, "magnetic_order": "antiferromagnetic"}, "notes_on_the_results": {"notes": ["Every transition is moved up by 1.96 eV, which makes the least direct gap 4.45 eV, as in HSE06. That is also its band gap, to within 0.02 eV.", "The transition across r²SCAN's least direct gap is forbidden or nearly so: its Kane energy 2|p|²/m is under 0.01 eV. The first transition at that point whose mean Kane energy is 1 eV or more lies 3.01 eV higher.", "Some polarisation reaches 1 per μm at 4.45 eV, but from 6.10 to 6.54 eV none does, and only at 6.70 eV do they all. The first polarisation lies at 15° from a and the last at 28° from a, 44° apart. In between, the strongest absorption falls back to 0.01 per μm, at 4.57 eV.", "Up to 11 eV, the mean ε₂, smoothed by 0.1 eV, has 5 peaks, of which the lowest in energy and the most prominent are 0.46 at 4.9 eV, 3.2 at 5.7 eV, 1.0 at 7.3 eV and 2.7 at 9.3 eV.", "A weaker band lies below the main absorption, and the onset at 1 per μm may be either's."]}, "run_times": {"this_property": ["HSE06 single point with band energies (24 atoms, 24 k-points, bands at 5 k-points, spin-polarised): 87 s on 16 vCPUs (Intel Xeon).", "r²SCAN single point with independent-particle optics (24 atoms, 96 k-points, 24-point k-mesh for the optics, 177 bands, k·p interpolation between the k-points, spin-polarised): 55 s on 16 vCPUs (Intel Xeon).", "r²SCAN single point with independent-particle optics (24 atoms, 96 k-points, 1 k-point for the optics, 36 empty bands, spin-polarised): 28 s on 16 vCPUs (Intel Xeon).", "Together these used 45 vCPU-minutes."]}}